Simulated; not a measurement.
{"formula": "Mg8Ag2Al", "space_group": "Imm2", "property": "relaxed structure and formation energy", "method": {"name": "r²SCAN", "program": "dft", "known_error": "On alloys and other crystals with few anions or none in our tests, it missed measured formation enthalpies by 0.05 eV per atom and volumes by 1.5% on average. Its competing phases and elements may have used any of our builds. Put on one zero, their energies agreed within 0.13 meV per atom in nine of ten, but about one magnetic run in fifty ended in another state."}, "notes": ["A learned potential took the relaxation's first steps, and DFT finished it. No distortion of lower symmetry was looked for, except any that an order of spins or orbitals brings, so the crystal may be unstable against one.", "The hull is built from a list of measured and predicted phases of these elements, in the same method. Most of those were relaxed by a learned potential and then loosely by DFT, which in a few left the potential's cell as it was.", "In our tests the cohesive energies of 22 transition metals missed by 0.4 eV per atom on average, and a compound carries its elements' errors in proportion.", "The states at the Fermi level are averaged over about 0.1 eV.", "A label such as Mg1 counts that element's sites, in the structure's order.", "The formation energy is relative to hcp Mg, fcc Ag and fcc Al.", "Our list of phases has no other structure of this formula, so none was compared."], "values": {"formation_energy_eV_per_atom": -0.059, "energy_above_hull_meV_per_atom": 44, "cohesive_energy_eV_per_atom": 2.15, "band_gap_eV": 0.0, "states_at_fermi_level_per_eV_per_atom": 0.31, "unenhanced_sommerfeld_coefficient_mJ_per_K2_per_mol_of_atoms": 0.73, "density_g_per_cm3": 3.21, "volume_Å3_per_atom": 20.56, "magnetic_order": "none", "dimensions_of_bonding": 3, "is_polar": true, "nearest_neighbours_Å": {"Mg–Ag": 2.76, "Mg–Al": 2.86}, "neighbours": {"Mg1": "1 Al at 2.86 Å, 6 Mg (2 at 3.02, 2 at 3.12 and 2 at 3.20 Å) and 4 Ag at 3.26 Å", "Mg2": "2 Ag at 2.76 Å, 8 Mg (2 at 2.98, 2 at 3.12 and 4 at 3.28 Å) and 2 Al at 3.04 Å [distorted cuboctahedron]", "Mg3": "1 Al at 2.89 Å, 3 Ag (2 at 2.95 and 1 at 3.01 Å) and 9 Mg at 3.02 to 3.36 Å", "Mg4": "3 Ag (2 at 2.80 and 1 at 2.82 Å), 7 Mg at 2.97 to 3.29 Å and 1 Al at 3.44 Å", "Mg5": "1 Ag at 2.81 Å, 2 Al at 2.91 Å and 8 Mg at 2.97 to 3.36 Å", "Ag": "10 Mg at 2.76 to 3.26 Å", "Al": "11 Mg (9 at 2.86 to 3.04 and 2 at 3.44 Å)"}, "lowest_mixture_of_other_formulas": [{"formula": "Mg26Ag7", "space_group": "Fm-3", "share_of_atoms": 0.723, "formation_energy_eV_per_atom": -0.117, "structure_is_from": "the Materials Project"}, {"formula": "Mg3Al2", "space_group": "P4_132", "share_of_atoms": 0.192, "formation_energy_eV_per_atom": -0.018, "structure_is_from": "OQMD"}, {"formula": "Mg3Ag2Al", "space_group": "Fd-3m", "share_of_atoms": 0.085, "formation_energy_eV_per_atom": -0.174, "structure_is_by_analogy": true}], "energy_above_that_mixture_meV_per_atom": 44}, "structure": {"cell": {"a": 4.679, "b": 14.099, "c": 6.856}, "sites": [["Mg", "2a", 0, 0, 0], ["Mg", "2b", 0, 0.5, 0.1994], ["Mg", "4d", 0, 0.1626, 0.6738], ["Mg", "4d", 0, 0.2031, 0.1394], ["Mg", "4d", 0, 0.3843, 0.8362], ["Ag", "4d", 0, 0.3417, 0.4351], ["Al", "2a", 0, 0, 0.4171]], "relaxed_in": "r²SCAN", "before_relaxation": {"source": "a calculated one from the Alexandria database", "space_group": "Imm2", "cell": {"a": 4.669, "b": 14.434, "c": 6.874}, "sites": [["Mg", "2a", 0, 0, 0], ["Mg", "2b", 0, 0.5, 0.1968], ["Mg", "4d", 0, 0.1618, 0.6672], ["Mg", "4d", 0, 0.2041, 0.1329], ["Mg", "4d", 0, 0.3871, 0.8286], ["Ag", "4d", 0, 0.3414, 0.4286], ["Al", "2a", 0, 0, 0.416]]}}, "notes_on_the_results": {"notes": ["No moments survive from a start with parallel spins."]}, "run_times": {"relaxation_and_ground_state": ["The learned potential PET-MAD, first guess at the structure, which DFT may not use (11 atoms): 12 s on 4 vCPUs (Intel Xeon).", "r²SCAN single point, 3 runs (11 atoms): from 10 s (135 k-points, light settings) to 18 s (135 k-points, spin-polarised, light settings) on 4 vCPUs (AMD EPYC), summing to 44 s.", "r²SCAN single point (11 atoms, 432 k-points): 9 s on 16 vCPUs (AMD EPYC).", "r²SCAN relaxation, 2 runs (11 atoms, 5 steps): 16 s (200 k-points) and 19 s (432 k-points) on 16 vCPUs (AMD EPYC).", "r²SCAN single point with band energies (11 atoms, 192 k-points, bands at 175 k-points): 21 s on 16 vCPUs (AMD EPYC).", "Together these used 21 vCPU-minutes."]}}